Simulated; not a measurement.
{"formula": "CrRhSnO6", "space_group": "P4_2nm", "property": "magnetocrystalline anisotropy and orbital moments", "method": {"name": "r²SCAN with spin–orbit coupling, by second variation with a local stand-in for r²SCAN's exchange–correlation kernel in the spins' response", "program": "dft", "known_error": "On 20 ferromagnetic metals in our tests, given their measured structures and orders, it had the measured easy direction for 15 and the anisotropy constant within a factor of two for 10, but another order can reverse its sign."}, "notes": ["The finest k-mesh has 1,728 points, with 113 empty bands and a smearing of 0.1 eV.", "An element's sites are numbered as they come in the structure.", "The remaining notes are on the crystal's structure and ground state.", "The magnetic orders were compared without spin–orbit coupling, which is strong on Rh, and can change which is lowest.", "r²SCAN+U can choose the wrong magnetic order, or give one to a crystal that really has none."], "caution": "The crystal's structure or ground state is in some doubt; see the notes after the results.", "structure": {"cell": {"a": 4.561, "c": 9.278}, "sites": [["Cr", "2a", 0, 0, 0], ["Rh", "2a", 0, 0, 0.335], ["Sn", "2a", 0, 0, 0.6681], ["O", "4c", 0.1853, 0.1853, 0.1645], ["O", "4c", 0.2015, 0.2015, 0.4964], ["O", "4c", 0.1981, 0.1981, 0.8411]], "relaxed_in": "r²SCAN+U (U = 1 eV on Cr)", "starting_structure": "a calculated one from the Alexandria database"}, "values": {"anisotropy_constant_MJ_per_m3": null}, "ground_state": {"method": "r²SCAN+U", "program": "dft", "energy_above_hull_meV_per_atom": 67, "magnetic_order": "ferrimagnetic"}, "notes_on_the_results": {"notes": ["None of the figures below is given as a value, since it is an oxide or a halide that comes out as a metal, which is often false and then spoils the anisotropy.", "Spin–orbit coupling is added to the collinear state by second variation. In r²SCAN the spin moments within atomic spheres are Cr 1.93, Rh −0.55, O1 −0.07, O2 −0.12, O3 −0.12 μB. This calculation leaves out the U, so its moments and gap differ from the ground state's. The net spin moment gives μ₀M = 0.12 T. The magnetic atoms are taken to be those of Cr and Rh.", "The easy axis comes out as c. Spins at right angles to it, along a, cost 0.43 meV per magnetic atom more, so K = 1.43 MJ/m³, to within about 0.03 from the k-points and their smearing.", "Orbital moments within atomic spheres, in second variation, with the spins along c and then along a, and positive where parallel to the atom's spin: Cr −0.035 and −0.033; Rh 0.041 and 0.025; O1 0.004 and 0.002; O2 0.004 and 0.003; O3 0.006 and 0.002 μB.", "In the calculated order, spins are opposed in all of the Cr–Rh pairs at 3.11 Å and in all at 3.57 Å. The real crystal's pattern can be another.", "The remaining notes are on the crystal's structure and ground state.", "The crystal comes out as a metal with its U, which suits insulators: a U favours moments, and an order of charges or orbitals that would open a gap can be missed."]}, "run_times": {"this_property": ["r²SCAN single point with force-theorem magnetic anisotropy, 2 runs (18 atoms, 216 k-points, spin-polarised): 61 s and 3.0 min (1,728-point k-mesh for the non-self-consistent bands) on 16 vCPUs (AMD EPYC).", "pymatgen, Ewald sums of magnetic dipoles: 1 s on 4 vCPUs (AMD EPYC).", "Together these used 64 vCPU-minutes."]}}